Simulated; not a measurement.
{"material": "amorphous SiO₂/largely crystalline HfO₂ with an oxide layer of W", "family": "dipole layers between amorphous silica and largely crystalline hafnia", "design": {"dopant": "W", "codopant": null, "share": 50}, "added_cations_1e14_per_cm2": {"W": 7.26}, "method": "Learned potentials made this structure. NEP89 quenched the two films, and PET-MAD relaxed them, and then, with every mass set to 25 u, melted the middle of the stack at 5000 K, held it at 3200 K for 4.5 ps, cooled it to 1400 K in 9 ps and then to 100 K, and relaxed it. r²SCAN at 500 eV (PAW, Γ point, dipole correction) then relaxed it for up to 12 steps, towards 0.12 eV/Å. Atoms tagged 0 stayed where the potentials put them, and those tagged 2 moved as one body. The undoped stacks' and crystalline oxides' values were calculated beforehand in the DFT code, with the same PAW files. A threshold shift is the vacuum step of a blank, which is the same stack with a layer of HfO₂, less this stack's.", "check_against_measurements": "This method missed its check: for six elements, differences between mean shifts were 0.32 V off, where 0.25 was allowed and predicting no change gives 0.44. That supports a large change's direction, and not its size. The other quantities are unchecked. No measured shift was compared for W.", "limits": "There is no silicon channel, gate metal or fixed charge, and the layer was put at the interface by hand. The potentials have no explicit long-range electrostatics. PET-MAD's energies favour large dipoles more than r²SCAN's do, so it probably exaggerates differences between layers. The slab's free faces can set its gap. The melt's height is fixed by an assumed volume for each oxide, which the added thickness mostly repeats.", "note": "This is one small glass. Its step scatters from glass to glass by 0.6 to 1.2 V, depending on the layer, so only the mean of many is a prediction. A state's shares are as the DFT code divides it among the atoms, and another division would give other shares.", "zero_of_the_shifts": "The blank only adds HfO₂ to HfO₂, which should shift nothing, yet its vacuum step lies 0.26 ± 0.05 V from that of the stack with no layer, for an unknown cause. So the zero of these shifts is unsure by about that much, and those from the blank were mostly more negative than the measured ones. This layer's mean shift is negative from the blank and positive from the stack with no layer, so the calculation doesn't show which way it moves a threshold.", "threshold_shift_of_all_cells_V": {"mean": -0.239, "standard_error": 0.08, "cells": 127, "mean_from_the_stack_with_no_layer": 0.022}, "r2SCAN": {"vacuum_step_hafnia_less_silica_eV": -0.06, "slab_gap_eV": 1.736, "highest_filled_state_shares": {"Si": 0.0, "O": 0.96, "Hf": 0.04, "W": 0.0}, "lowest_empty_state_shares": {"Si": 0.02, "O": 0.39, "Hf": 0.01, "W": 0.58}, "threshold_shift_V": -1.735, "largest_force_left_eV_per_angstrom": 0.121, "dopants": {"W": {"effective_coordination_number": 4.25, "oxygen_bond_angstrom": 1.813, "share_of_its_oxygens_on_Si": 0.15, "share_of_its_oxygens_on_Hf": 0.65}}, "Si_O_Si_bridges": 45, "oxygens_on_one_Si": 6, "O_O_bonds": 0}, "structure_from_the_learned_potentials": {"cell_angstrom": [10.5, 10.5, 31.0], "elements": "Si O O Si O O Si O O O O O O O O O O O Si Si O Si O O O O Si Si O O Si O O Si Si O Si O Si Si O O O O Si Si O O O O O O O Si Si O O O Si Si Si O O Si O O O Si O O O Si O O O O Hf O O O O Hf O O O O Hf O O O O O O Hf O Hf O O Hf O O O O Hf Hf Hf Hf Hf O Hf Hf Hf Hf O Hf Hf Hf O Hf O O O O Hf O Hf O O O O O O O O O O Hf O O Hf O Hf O O O O O O O W O O W W O O O O W O O O O W O O W O W O O O O O W O", "tags": "00100110100011011001000010011011101100100111100001101101110010010111010111121121111211222212122221221222112121112122112211122111221212221122211211111111111111111111111111111111", "positions_angstrom": [[9.808, 4.388, 6.228], [6.827, 3.411, 8.022], [9.863, 7.05, 12.36], [0.954, 9.727, 6.676], [6.502, 7.398, 5.68], [5.134, 6.844, 9.972], [2.954, 4.491, 9.44], [2.878, 5.903, 8.584], [8.574, 7.708, 9.984], [0.759, 0.532, 5.69], [5.803, 4.938, 6.232], [9.678, 7.114, 7.684], [4.994, 5.983, 12.375], [3.64, 1.674, 11.81], [9.866, 4.404, 7.843], [3.184, 8.338, 9.654], [9.056, 1.171, 12.064], [4.779, 7.23, 7.517], [6.358, 0.833, 6.664], [8.794, 10.308, 11.231], [8.28, 4.0, 5.834], [10.03, 7.358, 6.121], [0.396, 3.266, 5.736], [7.738, 0.859, 7.563], [6.27, 4.601, 10.315], [0.888, 8.255, 5.995], [6.811, 3.658, 6.426], [0.367, 8.333, 12.394], [2.269, 10.084, 11.378], [4.859, 0.7, 7.38], [10.318, 4.224, 9.377], [4.474, 8.839, 12.04], [5.056, 3.503, 12.714], [3.263, 0.778, 7.814], [5.824, 3.433, 9.315], [3.228, 4.624, 11.051], [3.914, 7.117, 8.86], [10.159, 9.804, 7.698], [5.181, 2.12, 11.872], [6.037, 6.415, 6.875], [4.265, 3.652, 8.841], [10.046, 3.349, 12.921], [5.824, 2.163, 10.367], [1.437, 3.942, 9.335], [3.972, 4.73, 12.506], [0.844, 1.93, 6.541], [7.196, 6.24, 8.034], [6.655, 10.052, 5.683], [10.175, 5.834, 5.554], [1.088, 1.834, 11.287], [9.821, 5.512, 10.253], [2.39, 1.992, 7.104], [1.852, 7.748, 11.932], [2.453, 1.096, 10.902], [7.415, 8.677, 6.077], [10.093, 9.368, 11.419], [9.613, 3.033, 10.232], [3.02, 1.045, 9.391], [9.21, 0.554, 8.21], [8.287, 7.394, 8.452], [10.086, 2.367, 11.644], [6.299, 2.237, 5.819], [8.869, 8.301, 5.433], [2.998, 8.679, 11.238], [10.222, 1.77, 7.74], [7.447, 6.314, 11.667], [6.78, 8.705, 14.004], [5.974, 5.991, 11.065], [7.6, 8.695, 7.719], [8.824, 0.285, 9.716], [2.43, 9.941, 7.344], [8.95, 6.577, 11.11], [8.633, 6.077, 17.229], [7.66, 5.334, 19.697], [6.329, 10.431, 21.902], [6.296, 8.911, 25.556], [3.057, 2.428, 18.693], [2.424, 0.599, 18.988], [2.798, 8.914, 25.558], [9.936, 0.423, 19.182], [8.991, 2.626, 16.937], [9.706, 3.213, 14.865], [7.95, 8.91, 18.938], [4.543, 6.509, 23.554], [4.698, 5.322, 19.842], [4.775, 10.322, 19.981], [4.541, 2.511, 25.13], [9.795, 6.472, 25.515], [1.045, 9.233, 23.745], [2.795, 3.659, 25.567], [2.205, 5.33, 21.27], [6.292, 1.218, 25.501], [6.451, 5.167, 21.916], [2.795, 10.348, 24.024], [1.037, 1.263, 23.545], [6.297, 10.349, 24.028], [4.541, 1.258, 23.544], [10.428, 4.503, 19.023], [9.796, 10.353, 24.031], [9.796, 8.916, 25.562], [6.42, 2.512, 21.7], [4.546, 9.231, 23.739], [8.045, 1.262, 23.548], [4.547, 7.765, 25.134], [0.981, 0.756, 20.926], [8.21, 1.406, 21.416], [1.042, 2.511, 25.135], [6.235, 3.992, 20.351], [6.29, 3.66, 25.557], [0.475, 4.123, 20.855], [8.12, 6.392, 21.44], [8.353, 0.937, 18.088], [8.048, 7.765, 25.135], [9.712, 10.482, 21.827], [6.293, 5.099, 24.034], [2.794, 5.1, 24.04], [3.223, 9.239, 19.27], [7.663, 3.902, 14.748], [1.046, 7.767, 25.14], [9.793, 1.22, 25.505], [1.336, 3.378, 15.325], [2.831, 0.449, 21.804], [4.615, 2.607, 19.878], [9.795, 5.102, 24.041], [8.048, 6.511, 23.552], [8.641, 4.241, 18.274], [7.266, 0.514, 19.802], [9.553, 7.498, 20.649], [8.046, 3.985, 23.748], [8.049, 9.234, 23.742], [10.004, 2.412, 21.281], [2.795, 6.472, 25.511], [4.785, 10.173, 14.59], [2.791, 1.218, 25.496], [1.044, 3.986, 23.753], [6.298, 6.469, 25.505], [10.041, 8.764, 19.328], [1.31, 9.254, 20.164], [4.54, 3.982, 23.742], [8.043, 2.513, 25.134], [9.792, 3.662, 25.567], [4.772, 1.195, 21.476], [6.38, 0.294, 17.224], [1.041, 6.514, 23.557], [6.013, 1.063, 12.782], [5.316, 8.216, 19.05], [7.321, 9.69, 11.672], [2.673, 7.088, 18.86], [6.846, 8.001, 21.282], [10.354, 10.004, 15.362], [9.638, 5.107, 21.934], [1.247, 10.041, 16.33], [3.351, 6.39, 20.328], [10.106, 6.633, 16.395], [2.868, 4.05, 17.368], [3.92, 9.468, 17.244], [1.813, 2.674, 20.262], [1.667, 6.1, 16.005], [5.886, 9.68, 12.942], [9.613, 7.979, 15.392], [3.68, 7.936, 21.102], [3.785, 1.589, 16.885], [2.922, 4.835, 13.73], [4.821, 0.224, 16.361], [9.991, 5.136, 15.309], [4.618, 4.632, 15.5], [6.466, 9.184, 20.011], [10.159, 1.173, 14.722], [6.144, 3.658, 15.678], [5.77, 1.99, 15.376], [9.023, 10.174, 16.608], [0.524, 9.133, 13.786], [0.248, 7.6, 17.82], [6.54, 3.885, 17.391], [2.565, 4.607, 15.647], [7.922, 2.77, 19.477]]}, "structure_after_r2SCAN": {"cell_angstrom": [10.5, 10.5, 31.0], "elements": "Si O O Si O O Si O O O O O O O O O O O Si Si O Si O O O O Si Si O O Si O O Si Si O Si O Si Si O O O O Si Si O O O O O O O Si Si O O O Si Si Si O O Si O O O Si O O O Si O O O O Hf O O O O Hf O O O O Hf O O O O O O Hf O Hf O O Hf O O O O Hf Hf Hf Hf Hf O Hf Hf Hf Hf O Hf Hf Hf O Hf O O O O Hf O Hf O O O O O O O O O O Hf O O Hf O Hf O O O O O O O W O O W W O O O O W O O O O W O O W O W O O O O O W O", "tags": "00100110100011011001000010011011101100100111100001101101110010010111010111121121111211222212122221221222112121112122112211122111221212221122211211111111111111111111111111111111", "positions_angstrom": [[9.808, 4.388, 6.228], [6.827, 3.411, 8.022], [9.919, 7.02, 12.294], [0.954, 9.727, 6.676], [6.502, 7.398, 5.68], [5.114, 6.79, 9.974], [2.97, 4.491, 9.452], [2.878, 5.903, 8.584], [8.591, 7.704, 9.973], [0.759, 0.532, 5.69], [5.803, 4.938, 6.232], [9.678, 7.114, 7.684], [5.07, 5.915, 12.369], [3.674, 1.712, 11.777], [9.866, 4.404, 7.843], [3.253, 8.408, 9.562], [9.166, 1.126, 12.082], [4.779, 7.23, 7.517], [6.358, 0.833, 6.664], [8.917, 10.277, 11.226], [8.28, 4.0, 5.834], [10.03, 7.358, 6.121], [0.396, 3.266, 5.736], [7.738, 0.859, 7.563], [6.3, 4.563, 10.29], [0.888, 8.255, 5.995], [6.811, 3.658, 6.426], [0.488, 8.239, 12.255], [2.404, 10.046, 11.431], [4.859, 0.7, 7.38], [10.338, 4.202, 9.373], [4.579, 8.71, 11.923], [5.213, 3.418, 12.625], [3.263, 0.778, 7.814], [5.823, 3.406, 9.301], [3.279, 4.589, 11.054], [3.914, 7.117, 8.86], [10.159, 9.804, 7.698], [5.253, 2.02, 11.804], [6.037, 6.415, 6.875], [4.265, 3.652, 8.841], [10.255, 3.278, 12.952], [5.848, 2.098, 10.279], [1.457, 3.936, 9.33], [4.098, 4.627, 12.477], [0.844, 1.93, 6.541], [7.196, 6.24, 8.034], [6.655, 10.052, 5.683], [10.175, 5.834, 5.554], [1.126, 1.75, 11.21], [9.846, 5.508, 10.207], [2.39, 1.992, 7.104], [1.935, 7.641, 11.723], [2.515, 1.05, 10.906], [7.415, 8.677, 6.077], [10.231, 9.339, 11.336], [9.657, 3.027, 10.266], [3.057, 0.998, 9.389], [9.21, 0.554, 8.21], [8.287, 7.394, 8.452], [10.177, 2.338, 11.656], [6.299, 2.237, 5.819], [8.869, 8.301, 5.433], [3.089, 8.641, 11.165], [10.222, 1.77, 7.74], [7.483, 6.276, 11.624], [6.829, 8.354, 13.809], [6.006, 5.947, 11.042], [7.6, 8.695, 7.719], [8.856, 0.29, 9.72], [2.43, 9.941, 7.344], [8.975, 6.553, 11.073], [8.952, 6.062, 17.367], [8.156, 4.873, 19.503], [6.832, 9.846, 21.687], [6.826, 8.269, 25.332], [3.507, 2.101, 18.641], [2.877, 0.273, 18.876], [3.328, 8.271, 25.334], [10.347, 0.122, 19.028], [9.231, 2.188, 16.704], [10.069, 2.921, 14.92], [8.474, 8.49, 18.852], [5.072, 5.866, 23.33], [5.191, 4.851, 19.6], [5.261, 9.868, 19.761], [5.071, 1.868, 24.906], [10.324, 5.83, 25.291], [1.574, 8.59, 23.521], [3.324, 3.016, 25.344], [2.573, 4.989, 20.773], [6.822, 0.575, 25.277], [6.937, 4.593, 21.708], [3.325, 9.706, 23.801], [1.566, 0.62, 23.321], [6.826, 9.706, 23.804], [5.07, 0.615, 23.321], [10.855, 4.046, 18.782], [10.326, 9.71, 23.807], [10.326, 8.273, 25.339], [6.985, 1.992, 21.487], [5.075, 8.588, 23.515], [8.575, 0.619, 23.325], [5.076, 7.122, 24.911], [1.586, 0.392, 20.87], [8.739, 0.929, 21.207], [1.572, 1.868, 24.911], [6.755, 3.495, 20.105], [6.819, 3.017, 25.334], [0.906, 3.688, 20.604], [8.56, 5.876, 21.259], [8.761, 0.57, 17.968], [8.577, 7.122, 24.912], [10.221, 9.86, 21.499], [6.822, 4.456, 23.81], [3.323, 4.457, 23.817], [3.659, 8.864, 19.098], [7.979, 3.784, 14.684], [1.575, 7.124, 24.916], [10.322, 0.577, 25.282], [1.705, 3.079, 15.246], [3.408, -0.054, 21.618], [5.126, 2.139, 19.719], [10.324, 4.46, 23.818], [8.578, 5.868, 23.329], [9.086, 3.943, 17.938], [7.668, 0.099, 19.634], [10.049, 7.048, 20.76], [8.575, 3.342, 23.524], [8.578, 8.591, 23.519], [10.516, 1.92, 21.151], [3.325, 5.829, 25.287], [5.024, 9.99, 14.458], [3.32, 0.575, 25.272], [1.574, 3.343, 23.529], [6.828, 5.826, 25.282], [10.437, 8.531, 19.662], [1.854, 8.906, 20.08], [5.07, 3.339, 23.519], [8.572, 1.87, 24.911], [10.322, 3.019, 25.343], [5.347, 0.694, 21.28], [6.787, -0.121, 17.081], [1.57, 5.871, 23.333], [6.05, 0.894, 12.618], [5.818, 7.786, 18.768], [7.504, 9.584, 11.676], [3.254, 6.768, 18.507], [7.227, 7.428, 21.036], [10.769, 9.756, 15.288], [10.083, 4.55, 21.721], [1.67, 9.81, 16.249], [3.855, 5.984, 19.976], [10.541, 6.414, 16.662], [3.204, 3.732, 17.343], [4.296, 9.186, 17.07], [2.375, 2.294, 20.295], [1.964, 5.787, 16.033], [5.998, 9.484, 12.855], [10.236, 7.618, 15.427], [4.158, 7.483, 20.848], [4.293, 1.358, 16.834], [3.111, 4.704, 13.736], [5.227, -0.049, 16.261], [10.256, 4.543, 16.08], [4.916, 4.27, 15.417], [6.924, 8.697, 19.817], [10.59, 0.94, 14.648], [6.505, 3.37, 15.597], [6.285, 1.669, 15.279], [9.362, 9.842, 16.402], [0.783, 8.952, 13.652], [0.67, 7.388, 18.02], [6.905, 3.601, 17.312], [2.894, 4.319, 15.639], [8.436, 2.365, 19.208]]}, "run_times": ["melt and quench of 2 cells with the learned potential PET-MAD, 64 runs (176 atoms): 2,266 to 5,828 s each on 4 vCPUs (AMD EPYC, Intel Xeon).", "r²SCAN relaxation, 126 runs (176 atoms): 113 to 816 s each on 16 vCPUs (AMD EPYC, Intel Xeon).", "HSE06 single point, 4 runs (176 atoms): 574 to 992 s each on 16 vCPUs (AMD EPYC, Intel Xeon).", "r²SCAN relaxation (176 atoms): 554 s on 16 vCPUs (AMD EPYC)."]}